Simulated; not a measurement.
{"formula": "Ca2Mg3Ga4", "space_group": "Cmce", "property": "plasma frequency and Fermi velocity", "method": {"name": "r²SCAN", "program": "The DFT code and BoltzTraP2 26.3.1", "known_error": "In our tests on 28 metals, its plasma frequencies missed the measured ones by 13% in the median and were mostly too high, most of all in the magnets Fe and FeSn, at 1.7 and 2.6 times the measured."}, "notes": ["BoltzTraP2 interpolated the bands from 1670 irreducible k-points. The sums over the Fermi surface are at 300 K, without spin–orbit coupling. The plasma frequency is Drude's, unscreened. All electrons are taken to have one mean free path λ, which isn't calculated. Correlations that make electrons heavier are left out."], "values": {"plasma_frequency_eV": 3.63, "rms_fermi_velocity_1e5_m_per_s": 5.39, "resistivity_times_mean_free_path_1e-16_ohm_m2": 21.7, "lowest_plasma_frequency_eV": 2.68, "highest_plasma_frequency_eV": 4.69, "resistivity_times_mean_free_path_along_best_axis_1e-16_ohm_m2": 14.6, "resistivity_times_mean_free_path_along_worst_axis_1e-16_ohm_m2": 34.3}, "structure": {"cell": {"a": 6.088, "b": 17.202, "c": 7.539}, "sites": [["Ca", "8f", 0, 0.0949, 0.3964], ["Mg", "4a", 0, 0, 0], ["Mg", "8e", 0.25, 0.2609, 0.25], ["Ga", "8e", 0.25, 0.4257, 0.25], ["Ga", "8f", 0, 0.1607, 0.0052]], "relaxed_in": "r²SCAN", "starting_structure": "a calculated one from the Alexandria database"}, "ground_state": {"method": "r²SCAN", "program": "dft", "energy_above_hull_meV_per_atom": 83, "magnetic_order": "none"}, "notes_on_the_results": {"notes": ["The plasma frequency is 4.69 eV along a, 3.20 along c and 2.68 along b, with a root mean square of 3.63. On their own k-mesh, these sums have 0.38 states per eV and atom at the Fermi level.", "The resistivity times λ is 14.6 × 10⁻¹⁶ Ω m² along a, 24.7 along c and 34.3 along b, with a harmonic mean of 21.7."]}, "run_times": {"this_property": ["r²SCAN single point with band energies, 9 runs (18 atoms, 144 k-points): from 15 s (bands at 42 k-points) to 3.8 min (bands at 1,670 k-points) on 16 vCPUs (Intel Xeon), summing to 9.2 min.", "BoltzTraP2, band interpolation and Boltzmann transport, 5 runs (18 atoms, 8 bands): from 3 s (42 irreducible k-points) to 21 s (1,670 irreducible k-points) on 4 vCPUs, summing to 40 s.", "Together these used 2.5 vCPU-hours."]}}